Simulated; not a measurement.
{"formula": "Rb2PaF7", "space_group": "C2/c", "property": "surface energy and band edges", "of": {"face": "(2 0 -1)", "termination": "half a plane of F, with half a plane of F at 0.91 Å and F at 1.40 Å beneath it as cut"}, "method": {"name": "r²SCAN on a slab, with HSE06 for the band edges that are marked so", "program": "dft", "known_error": "In our tests on ten faces, ionisation energies were on average 0.4 eV off in HSE06 and 0.8 in r²SCAN, and up to 1.1 and 1.7 too low (MgO), and seven faces' affinities 0.3 and 0.4 eV off on average, and up to 0.9 and 1.2; the surface energy is untested."}, "notes": ["The cut isn't flat, but goes round some atoms.", "The cut breaks 24.1 Rb–F (2.83 to 3.37 Å) and 4.0 Pa–F (2.53 Å) bonds per nm², for the two new faces together.", "The slab is bare and stoichiometric. A learned potential (PET-OMat) chose its cut and starting positions, from which r²SCAN relaxed it, with its middle held. A reconstruction may have been missed.", "The remaining notes are on the crystal's structure and ground state.", "Few compounds of Pa have been made, so a missing competing phase is likelier than usual.", "Where empty 5f levels set the gap, that in r²SCAN can be far narrower than a hybrid functional's, and we haven't tested it against measurement.", "With spin–orbit coupling a gap in r²SCAN is usually too narrow, so it needn't be nearer the real one than the gap without."], "structure": {"cell": {"a": 14.114, "b": 6.972, "c": 8.208, "beta": 124.75}, "sites": [["Rb", "8f", 0.1723, 0.0093, 0.112], ["Pa", "4e", 0, 0.4733, 0.25], ["F", "4e", 0, 0.1563, 0.25], ["F", "8f", 0.073, 0.3712, 0.0798], ["F", "8f", 0.1102, 0.2864, 0.7911], ["F", "8f", 0.1713, 0.3821, 0.4872]], "relaxed_in": "r²SCAN", "starting_structure": "a measured one from the Crystallography Open Database", "slab": {"atoms": 60, "thickness_A": 20.0, "surface_cell": {"a": 6.97, "b": 7.96, "gamma": 64.0}}}, "values": {"surface_energy_J_per_m2": 0.24, "ionisation_energy_eV": 9.13, "electron_affinity_eV": 4.45, "ionisation_energy_hse06_eV": 10.26, "electron_affinity_hse06_eV": 3.86, "gap_at_face_eV": 4.68, "tensile_surface_stress_averaged_over_directions_N_per_m": 0.1, "outer_atoms_move_out_from_slab_middle_A": {"F": -0.26}}, "ground_state": {"method": "r²SCAN", "program": "dft", "energy_above_hull_meV_per_atom": 0, "magnetic_order": "none"}, "notes_on_the_results": {"notes": ["The values leave out spin–orbit coupling, which takes the crystal's gap from 4.68 to 4.33 eV, and can move both band edges."]}, "run_times": {"this_property": ["The learned potential PET-OMat, first guess at the structure, which DFT may not use (20 atoms): 8 s on 4 vCPUs (AMD EPYC).", "The learned potential PET-OMat, screening and relaxations of candidate slabs, 4 runs: from 91 s (at most 128 atoms, 1 face) to 14 min (at most 128 atoms, 14 faces) on 16 vCPUs (AMD EPYC), summing to 24 min.", "r²SCAN relaxation in a fixed cell, 6 runs (cell with vacuum): from 26 s (40 atoms, 9 k-points, 8 steps) to 83 s (100 atoms, 6 k-points, 6 steps) on 16 vCPUs (AMD EPYC), summing to 4.5 min.", "r²SCAN single point, 7 runs (cell with vacuum): from 15 s (40 atoms, 9 k-points) to 40 s (100 atoms, 6 k-points) on 16 vCPUs (AMD EPYC), summing to 2.7 min.", "r²SCAN single point, 5 runs: from 16 s (20 atoms, 36 k-points) to 38 s (40 atoms, 4 k-points, cell with vacuum) on 4 vCPUs (AMD EPYC), summing to 2.1 min.", "r²SCAN single point with band energies, 3 runs (cell with vacuum): from 39 s (60 atoms, 9 k-points, bands at 20 k-points) to 80 s (100 atoms, 6 k-points, bands at 14 k-points) on 16 vCPUs (AMD EPYC), summing to 2.7 min.", "r²SCAN single point with band energies, 2 runs (20 atoms, bands at 1 k-point): 10 s (16 k-points) and 11 s (3×3×3 k-mesh) on 4 vCPUs (AMD EPYC).", "HSE06 single point with band energies (20 atoms, 16 k-points, bands at 4 k-points): 85 s on 16 vCPUs (AMD EPYC).", "HSE06 single point, 3 runs (4 k-points, cell with vacuum): from 7.4 min (40 atoms) to 2.4 h (60 atoms) on 16 vCPUs (AMD EPYC), summing to 2.7 h.", "Together these used 52 vCPU-hours.", "These runs were for 3 cuts of its faces together."]}}